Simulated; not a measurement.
{"film": "amorphous In–Ga–Zn oxide (In:Ga:Zn = 5:1:6)", "defect": "one F in place of an O", "series": "F atoms in place of O in amorphous In–Ga–Zn oxide (In:Ga:Zn = 5:1:6), from site to site", "method": "Plane-wave PAW DFT in our DFT code, at the one k-point (¼, ¼, ¼) and at the film's own fixed lattice. r²SCAN found the structures, with the middle of a smooth cutoff at 330 eV in the searches and then at 540 eV. HSE06, DD-PBE0 and HISS are single points at those structures, at 510 eV. DD-PBE0 has 1/ε∞ = 0.256 of exact exchange, by the film's calculated ε∞, and HISS is a double range-separated hybrid. An even number of electrons was relaxed without spin, and then tested for a lower magnetic state in r²SCAN, but not in the hybrids. \"HSE06, relaxed\" is no single point, but has each structure converged again in HSE06. At each charge DFT relaxed starting structures about the site. Where a first round of those gave a form of the wanted sort, with an even number of electrons, a learned potential proposed more. The lowest form of that sort was taken, which needn't be the lowest in the cell. Where hops were searched, it then settled, step by step, into any lower minimum that it reaches with its charge kept, either over less than 0.2 eV or, if that minimum is no hop away, by a way no higher than its lowest hop. The film wasn't annealed about it. At +1 it's the ion F⁻ at the chosen O's site, or within 2.5 Å of it. At −1, r²SCAN searched for a form that traps two further electrons on metals, of which one lies within 4.2 Å of that site or of the ion. Where there is none, or the level (+1/−1) lies over the conduction edge, it's a shallow donor as far as this search shows, and any such trap is at most metastable. Its starts had the ion at or beside its site, so that form and level are for an ion that has had no time to diffuse away. Parting into a neutral vacancy and a distant ion is often lower, and is estimated apart, where both were calculated. That adds the vacancy's formation energy to that of the added ion that is its cell's lowest in r²SCAN, with no interaction or barrier. Charge 0 wasn't searched, since all three traps of one electron that we tested gave it to the band in a larger cell. A formation energy has the Fermi level at the same method's conduction edge, counts F from ½F₂ and O from ½O₂ at rest, and has Kumagai and Oba's correction for a charge's images. A level (q/q′) is the Fermi level at which those charges' lowest forms tie. Unless they say otherwise, levels are counted from the same method's conduction edge in the perfect cell, with its atoms at rest, so a positive one is in the band. The valence edge is that cell's highest filled level, and a level under it means that the holes would rather be in the band. Two charges' forms may lie at different places, and what is calculated from both then includes the energy of that move. The edges are from a 2×2×2 mesh through Γ. Electrons that spread over more than a quarter of the atoms are the band's, and give no value. Atoms' charges and spins, lengths and harmonic wavenumbers are r²SCAN's, the last with all but the defect's own atoms held. A free energy adds the ideal gases, those atoms' modes and an O₂'s spin states, less the chosen O's three modes for each O of the film that those atoms include or replace, and no other change in the film's vibrations or edges. To see whether the glass itself had relaxed, each of r²SCAN's forms was undone and relaxed, which can miss a gain. A form one hop away wasn't, and may include one. It's the end of a hop that was recorded, and others may end lower. In, Ga and Zn count as bonded to O, F or N within 2.65, 2.35 and 2.5 Å, and to Cl within 0.35 more. Two anions are bonded within 2.1 Å, or 2.3 with Cl. A metal's count of O leaves out an added O₂. Its bond to O is broken or made if it passes that length by 0.15 Å on both sides. Coordinates are in Å from the middle of the defect's anions, or from the O that has most of a lone hole, as are a form's distances to the chosen site and to other forms. The film's change leaves out any atom that is added or taken out, with its bonds.", "film's_making": "The film is modelled by 7 cubic, periodic and stoichiometric cells of 162 atoms, with no surface and no hydrogen of their own. A learned potential cooled each from a melt, at 10 K/ps from 1,900 to 700 K, at no pressure. 1 more of this film's cells was dropped for beginning to crystallise. r²SCAN relaxed the cells to zero pressure, though a cube keeps a shear stress of about 1 GPa, and aged them: it put a vacancy (neutral, and +2) or a proton at each O, or a hydride beside each metal atom, relaxed, undid that and relaxed again, and kept any form that was over 0.04 eV lower with no O–O or metal–metal bond. A wider search can still find lower ones. A sputtered or ALD film isn't made so, and its structure may differ.", "known_errors": "At 30 sites of ten such defects in three compositions, r²SCAN's search was repeated with up to twice the starts and other random shakes. Of their 55 forms, 51 kept their energy within 0.05 eV. The other four differed by 0.3 to 0.5 eV (20 to 35% of r²SCAN's mean gap), two each way, so a search can miss a lower form. The two that fell were among the five traps beside F or Cl, so the level (+1/−1) may well be too high, there by 0.15 eV. In cells four times as large, relaxed again in r²SCAN at the lower cutoff and with no new search, 55 formation energies moved by 0.13 eV, and 39 levels by 0.12 (root mean squares; both about 9% of that gap). Those of charged added O, of two holes and of two trapped electrons moved by up to 0.5. At the same structures, 16 r²SCAN levels differed in VASP by 0.04 eV, and 47 formation energies by 0.08 (root mean squares; 3 and 6% of that gap). From each method's conduction edge, 27 two-electron levels of added O, and of N, F or Cl in an O's place, lay on average 0.60 eV higher in r²SCAN than in the RPA with G₀W₀'s edge, and 0.42 higher in HSE06 (20 and 14% of G₀W₀'s gap). DD-PBE0's and HISS's differed from the RPA's by 2 and 4% of it (root mean squares).", "lab_check": "No energy or level of this defect in an amorphous film was compared with a measurement, so those and their trends with composition are unchecked. In crystals, the enthalpies of making ZnF₂ and GaF₃ from their metals' oxides and F₂, with O₂ given off, were compared with measured ones, at 298 K and with r²SCAN's harmonic modes. HSE06's were 2.5% off (0.05 eV for each F; a root mean square), within our bar of 0.2 eV, r²SCAN's and DD-PBE0's 3%, and HISS's 6%. In crystalline In₂O₃ and ZnO, r²SCAN's search found no form that traps further electrons. That agrees with measured films of In₂O₃ and (Mg,Zn)O, in which F is a shallow donor, though most of their F gives no carrier. HSE06's gap of amorphous InGaZnO₄ is 21% under measured ones, and DD-PBE0's and HISS's are 8 to 9% over.", "cell": {"atoms": "In30 Ga6 Zn36 O90", "side_Å": 12.76, "film's_density_g/cm³": 6.14}, "site": "cell 2, site 109 (InGaZn2), an O that was chosen at random, apart from its cell's others", "that_O_in_the_perfect_film": {"its_metals_(and_how_many_O_each_has)": "Ga at 1.90 Å (4 O), Zn at 1.97 Å (4 O), In at 2.11 Å (6 O), Zn at 2.12 Å (4 O)", "Bader_charge_e": -1.31, "electron's_potential_energy_over_the_mean_at_O_eV": -0.26, "atoms_within_3.5_Å_of_it_xyz": "O 0.00 0.00 0.00; Ga -1.05 1.58 -0.06; Zn 0.14 -0.79 1.80; In 2.08 0.40 -0.07; Zn -0.90 -0.57 -1.83; O -1.67 1.21 -1.76; O -2.04 1.39 1.42; O 2.11 -1.24 1.47; O 1.74 1.48 -1.91; O -0.49 -2.64 1.50; O -0.06 3.13 -0.16; O 1.96 2.03 1.52; O -1.17 -2.51 -1.82; O 2.81 -1.08 -1.44; O 0.34 0.28 3.45; Zn -0.54 -3.44 -0.29"}, "cell's_gap_eV": {"r²SCAN": 1.1, "HSE06": 2.17, "DD-PBE0": 2.92, "HISS": 3.07, "HSE06, relaxed": 2.24}, "calculated_static_permittivity_in_the_correction": 13.6, "charges": [{"charge": "+1", "starting_structures": "26", "it_is": "a fluoride ion", "its_anions": [{"atom": "F", "its_metals_(and_how_many_O_each_has)": "Zn at 2.07 Å (3 O), In at 2.15 Å (5 O), Zn at 2.17 Å (3 O)", "Bader_charge_e": -0.79}], "from_the_chosen_site_Å": 0.2, "film's_change": {"furthest_move": "Ga by 1.01 Å", "move_over_0.5_Å": "1 Ga and 1 O", "bonds_broken": "1 Zn–O", "bonds_made": "1 In–O and 1 Ga–O"}, "atoms_within_3.5_Å_xyz": "F 0.00 0.00 0.00; Zn 0.11 -0.68 1.95; In 2.07 0.59 0.03; Zn -1.13 -0.33 -1.82; O 2.07 -1.00 1.58; O -1.80 1.45 -1.73; O -0.87 -2.28 1.57; O 1.75 1.63 -1.80; O -2.05 1.70 1.38; Ga -1.74 2.49 -0.22; O -1.24 -2.30 -1.72; Zn -0.56 -3.14 -0.13; O 2.77 -0.91 -1.32; O 1.92 2.23 1.52; O -0.12 3.39 -0.16; O 0.07 -0.58 -3.40", "its_own_atoms'_wavenumbers_cm⁻¹": [358, 303, 163], "formation_energy_eV": {"r²SCAN": -1.5, "HSE06": -1.3, "DD-PBE0": -0.98, "HISS": -0.97, "HSE06, relaxed": -1.26}, "of_which_the_images'_correction_in_r²SCAN_eV": 0.1, "to_add_for_a_free_energy_eV": {"against": "1 bar of F₂ and 0.2 bar of O₂", "100 °C": -0.08}}, {"charge": "−1", "starting_structures": "41, of which 31 shared their charge with a band, or had no bond to hold it", "it_is": "a fluoride ion, with two electrons trapped near it", "its_anions": [{"atom": "F", "its_metals_(and_how_many_O_each_has)": "Zn at 2.07 Å (3 O), Zn at 2.21 Å (4 O), In at 2.27 Å (5 O)", "Bader_charge_e": -0.82}], "trapped_electrons": {"of_the_highest_filled_level": "Ga with 3 O has 17% (and gains 0.62 e), Zn with 3 O has 11% (and gains 0.27 e), In with 5 O has 7% (and gains 0.23 e)", "closest_of_those_metals": "Ga–Zn at 2.59 Å, against 3.24 in the perfect film"}, "from_the_chosen_site_Å": 1.45, "film's_change": {"furthest_move": "Zn by 1.30 Å", "move_over_0.5_Å": "3 Zn, 1 Ga and 1 O", "bonds_broken": "4 Zn–O", "bonds_made": "3 Zn–O"}, "atoms_within_3.5_Å_xyz": "F 0.00 0.00 0.00; Zn -0.87 -1.76 0.68; Zn -1.79 0.43 -1.21; In 1.60 1.37 0.85; O -1.71 -1.66 -1.00; O 2.54 -0.01 -0.50; Zn 1.78 -1.88 -0.53; O -0.40 0.26 -2.67; Zn -0.14 0.52 2.77; Zn 1.48 0.93 -2.25; Ga -1.01 2.40 1.21; O -1.78 2.27 -0.56; O -1.15 -1.12 2.46; O 0.81 -2.68 0.97; O 1.32 2.48 -0.98; O 1.75 -0.20 2.45; O 1.18 -2.15 -2.39", "its_own_atoms'_wavenumbers_cm⁻¹": [361, 252, 187], "trapped_electrons'_Kohn–Sham_level_from_the_conduction_edge_eV": {"r²SCAN": -0.04, "HSE06": -0.59, "DD-PBE0": -1.28, "HISS": -1.08, "HSE06, relaxed": -0.74}, "formation_energy_eV": {"r²SCAN": 1.21, "HSE06": 1.15, "DD-PBE0": 0.83, "HISS": 1.01, "HSE06, relaxed": 1.11}, "of_which_the_images'_correction_in_r²SCAN_eV": 0.08, "to_add_for_a_free_energy_eV": {"against": "1 bar of F₂ and 0.2 bar of O₂", "100 °C": -0.08}}], "between_the_charges'_forms_in_r²SCAN_Å": {"+1 and −1": 1.3}, "levels_from_the_conduction_edge_eV": {"(+1/−1)": {"r²SCAN": 1.35, "HSE06": 1.22, "DD-PBE0": 0.91, "HISS": 0.99, "HSE06, relaxed": 1.18}}, "stablest_of_these_charges_at_the_conduction_edge,_before_any_hop": {"r²SCAN": "+1", "HSE06": "+1", "DD-PBE0": "+1", "HISS": "+1", "HSE06, relaxed": "+1"}, "those_methods_agree_on_it": true, "formation_energy_of_this_site's_bare_vacancy,_before_any_settling_elsewhere,_by_charge_eV": {"+2": {"r²SCAN": 2.68, "HSE06": 2.91, "DD-PBE0": 3.57, "HISS": 3.91}, "0": {"r²SCAN": 3.53, "HSE06": 3.48, "DD-PBE0": 3.51, "HISS": 3.97, "HSE06, relaxed": 3.46}}, "energy_of_filling_it_from_½F₂,_with_electrons_at_the_conduction_edge_eV": {"from charge 0 to +1": {"r²SCAN": -5.03, "HSE06": -4.79, "DD-PBE0": -4.49, "HISS": -4.94, "HSE06, relaxed": -4.71}, "from charge +2 to +1": {"r²SCAN": -4.17, "HSE06": -4.21, "DD-PBE0": -4.56, "HISS": -4.88}}, "if_it_parts_into_that_vacancy_and_a_distant_ion": {"added_ions_compared_in_this_cell": 2, "formation_energy_of_the_lowest_at_−1_eV": {"r²SCAN": -3.27, "HSE06": -3.15, "DD-PBE0": -3.49, "HISS": -3.68, "HSE06, relaxed": -3.18}, "its_sum_with_the_neutral_vacancy's_eV": {"r²SCAN": 0.27, "HSE06": 0.34, "DD-PBE0": 0.02, "HISS": 0.3, "HSE06, relaxed": 0.27}, "that_sum_over_the_searched_form_at_−1_eV": {"r²SCAN": -0.94, "HSE06": -0.81, "DD-PBE0": -0.81, "HISS": -0.72, "HSE06, relaxed": -0.84}, "level_(+1/−1)_with_that_sum,_from_the_conduction_edge_eV": {"r²SCAN": 0.88, "HSE06": 0.82, "DD-PBE0": 0.5, "HISS": 0.63, "HSE06, relaxed": 0.76}}, "notes": ["At charge −1, in r²SCAN, the highest filled level lies over the conduction edge or within 0.3 eV of it, so in a larger cell the band may take its electrons.", "At charge −1, the film doesn't go back once the defect is undone, but in r²SCAN stays 0.10 eV over where it began.", "In r²SCAN, HSE06, DD-PBE0, HISS and relaxed HSE06 it's a shallow donor here, unless the ion can leave its site behind, and this form at −1 is at most metastable."], "note_on_the_runs": "A run of rough relaxations has up to four, with the time of all and the steps of the longest.", "run_times": ["rough r²SCAN relaxations of a search, in our DFT code, 35 runs (162 atoms): 145 to 1,589 s each on 4 vCPUs (AMD EPYC, Intel Xeon).", "relaxations with a learned potential, and not DFT (162 atoms): 6 s on one shared H100.", "r²SCAN relaxation and single point, in our DFT code, 4 runs (162 atoms): 164 to 372 s each on 8 vCPUs (AMD EPYC, Intel Xeon).", "single points in HSE06, DD-PBE0, HISS, with the search for lower states, in our DFT code, 2 runs (162 atoms): 59 to 62 s each on one H100.", "HSE06 relaxation and single point, in our DFT code, 2 runs (162 atoms): 28 to 36 s each on one H100.", "r²SCAN force constants by finite differences, in our DFT code, 3 runs (162 atoms): 193 to 256 s each on 8 vCPUs (AMD EPYC, Intel Xeon).", "the molecule F₂ in each method, with its modes, in our DFT code (2 atoms): 209 s on 8 vCPUs (AMD EPYC 9755).", "the molecule O₂ in each method, in our DFT code (2 atoms): 66 s on one H200.", "rough r²SCAN relaxations of a search, in our DFT code (162 atoms): 50 s on 8 vCPUs (AMD EPYC).", "single points in HSE06, DD-PBE0, HISS, with the search for lower states, in our DFT code (162 atoms): 48 s on one H200.", "HSE06 relaxation and single point, in our DFT code (162 atoms): 25 s on one H200.", "single points in r²SCAN, HSE06, DD-PBE0, HISS, with the search for lower states, in our DFT code (162 atoms): 124 s on one H200.", "single points in HSE06, with the search for lower states, in our DFT code (162 atoms): 35 s on one H200."]}